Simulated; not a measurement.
{"formula": "NiAuIn2", "space_group": "Imm2", "property": "plasma frequency and Fermi velocity", "method": {"name": "r²SCAN", "program": "The DFT code and BoltzTraP2 26.3.1", "known_error": "In our tests on 28 metals, its plasma frequencies missed the measured ones by 13% in the median and were mostly too high, most of all in the magnets Fe and FeSn, at 1.7 and 2.6 times the measured."}, "notes": ["BoltzTraP2 interpolated the bands from 485 irreducible k-points. The sums over the Fermi surface are at 300 K, without spin–orbit coupling. The plasma frequency is Drude's, unscreened. All electrons are taken to have one mean free path λ, which isn't calculated. Correlations that make electrons heavier are left out."], "structure": {"cell": {"a": 2.942, "b": 4.282, "c": 11.853}, "sites": [["Ni", "2a", 0, 0, 0], ["Au", "2b", 0, 0.5, 0.3045], ["In", "2a", 0, 0, 0.4773], ["In", "2b", 0, 0.5, 0.6881]], "relaxed_in": "r²SCAN", "starting_structure": "a calculated one from the Alexandria database"}, "values": {"plasma_frequency_eV": 6.47, "rms_fermi_velocity_1e5_m_per_s": 8.47, "resistivity_times_mean_free_path_1e-16_ohm_m2": 10.6, "lowest_plasma_frequency_eV": 5.73, "highest_plasma_frequency_eV": 7.3, "resistivity_times_mean_free_path_along_best_axis_1e-16_ohm_m2": 8.94, "resistivity_times_mean_free_path_along_worst_axis_1e-16_ohm_m2": 12.1}, "ground_state": {"method": "r²SCAN", "program": "dft", "energy_above_hull_meV_per_atom": 88, "magnetic_order": "none"}, "notes_on_the_results": {"notes": ["The plasma frequency is 7.30 eV along b, 6.29 along c and 5.73 along a, with a root mean square of 6.47. On their own k-mesh, these sums have 0.42 states per eV and atom at the Fermi level.", "The resistivity times λ is 8.94 × 10⁻¹⁶ Ω m² along b, 11.3 along c and 12.1 along a, with a harmonic mean of 10.6."]}, "run_times": {"this_property": ["r²SCAN single point with band energies, 3 runs (4 atoms, 800 k-points): from 17 s (bands at 176 k-points) to 18 s (bands at 485 k-points) on 4 vCPUs, summing to 52 s.", "BoltzTraP2, band interpolation and Boltzmann transport, 2 runs (4 atoms): 12 s (3 bands, 176 irreducible k-points) and 13 s (4 bands, 485 irreducible k-points) on 4 vCPUs (Intel Xeon).", "Together these used 5.1 vCPU-minutes."]}}